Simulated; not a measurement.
{"material": "C2/m NbTe₂(20-1) on Pm-3m PrHg(111)", "family": "joints between two conductors", "design": {"substrate": "PrHg", "film": "NbTe2", "fit": 1}, "method": "One abrupt interface between two stoichiometric slabs in vacuum, at 0 K, with the film strained to the substrate. Indices are on the axes of each space group's standard setting. Each crystal was relaxed beforehand in r²SCAN+rVV10 in VASP. The learned potential PET-MAD ranked its faces and endings, and with D3 chose the arrangement, and but for magnetic metals and some other magnets set the film's thinning and inner displacements and each slab's far face, which DFT holds as they are. r²SCAN+rVV10 in our DFT code (PAW, 480 eV, dipole correction) relaxed up to 6 Å on each side of the interface, and the same atoms of each slab alone, for up to three pairs of endings. The values are those of the pair with the highest work of separation less the cost of its two cuts, which is the potential's less what the bare slabs gain in DFT.", "check_against_measurements": {"summary": "The works were compared with published values for 30 pairs. The 6 pairs of solid elements, whose values rest on estimated surface energies, were 0.27 J/m² off (root mean square), but the 24 of a metal on a carbide, nitride or boride, mostly measured as liquid drops and then raised by 28% (the median by which the solid metals' calculated surface energies exceed their liquids' measured surface tensions), were 1.3 J/m² too high on average, and their differences hardly beat predicting none (1.15 against 1.26 J/m²). The work functions of 41 faces, nearly all of elements, were 0.31 eV off, and 0.11 eV too low on average. Works between other compounds, and the distance, are unchecked. About a fifth of the library was added after this comparison: most of its magnets, ordered alloys and semimetals, every crystal of over 24 atoms, and those with Pr, Nd or a noble gas.", "properties": {"work of separation": {"bar": "missed, with an error in a change of 1.18 J/m², against a bar of 0.45 and 1.44 for predicting no change", "least_change_taken_as_resolved": "1.45 J/m²"}, "contact potential": {"bar": "missed, with an error in a change of 0.41 eV, against a bar of 0.30 and 0.82 for predicting no change", "least_change_taken_as_resolved": "0.45 eV"}}}, "warnings": ["The 4f electrons of Pr are held in the core, as for a trivalent atom, by pslibrary's PAW files with an added f projector that was set by agreement with VASP.", "Nothing tests how far the two crystals would react in time, or whether this interface could be grown. Other faces, endings or oxygen contents can give very different values."], "substrate": {"formula": "PrHg", "space_group": "Pm-3m", "lattice_lengths_A": [3.825, 3.825, 3.825], "face": "(111)", "cells_in_the_ending": 1, "outer_planes_before_relaxing": "Pr, Hg at 1.1 Å, Pr at 2.2 Å", "on_the_relaxed_bare_face": "each element's outermost atom lies at a depth of 0.0 Å for Pr and 0.7 Å for Hg", "bare_work_function_eV": 2.64}, "film": {"formula": "NbTe2", "space_group": "C2/m", "lattice_lengths_A": [14.805, 3.678, 9.427], "face": "(20-1)", "cells_in_the_ending": 1, "outer_planes_before_relaxing": "Te₂, Te at 0.6 Å, Nb₃ at 2.0 Å", "on_the_relaxed_bare_face": "each element's outermost atom lies at a depth of 0.0 Å for Te and 2.0 Å for Nb", "note": "The lattice lengths are the unstrained crystal's, and the bare levels the strained film's.", "bare_work_function_eV": 5.04}, "fit": "3 cells of NbTe₂(20-1) on 4 of PrHg(111), with [132] along [10-1], in 101.4 Å² and 102 atoms; the film is strained by −2.0% and −3.8% in the plane and +2.6% along its normal", "values": {"work_of_separation_J_per_m2": 1.53, "shortest_distance_across_A": 3.09, "contact_potential_eV": 2.39}, "standard_errors": {}, "definitions": {"work_of_separation_J_per_m2": "The energy to part the interface into two relaxed slabs, with the film still strained.", "shortest_distance_across_A": "The shortest distance between an atom of the substrate and one of the film.", "contact_potential_eV": "The film's work function less the substrate's, on the bare faces that join."}, "search": ["the learned potential PET-MAD, with D3's dispersion, relaxed 32 placings of 2 pairs of endings, and has a work of separation of 1.66 J/m² for this one", "PrHg ends, before relaxing and in one cell of its face, in Pr, Hg at 1.1 Å, Pr at 2.2 Å", "NbTe₂ ends, before relaxing and in one cell of its face, in Te₂, Te at 0.6 Å, Nb₃ at 2.0 Å", "the potential has no spin, and was given La in place of Pr"], "other_endings": ["in the same DFT with PrHg ending in Hg, Pr at 1.1 Å, Hg at 2.2 Å, which ranks 0.35 J/m² behind: contact potential +1.37 eV and work of separation 1.20 J/m², with a bare work function of 3.67 eV for PrHg and Te–Hg nearest across (its joined cell's furthest atom, of Pr, moved 0.76 Å)"], "bonding": "shortest distance across 3.09 Å (Te–Pr, the film's atom first); contacts within 1.17 times their covalent radii and 0.7 Å of both atoms' shortest: Te–Pr 11.8 per nm² at 3.09–3.28 Å", "structure": {"cell_A": [[10.819, 0.0, 0.0], [-5.41, 9.37, 0.0], [0.0, 0.0, 38.4]], "symbols": "Hg Pr Hg Pr Hg Pr Hg Pr Hg Pr Hg Pr Hg Pr Hg Pr Hg Pr Hg Pr Hg Pr Hg Pr Hg Pr Hg Pr Hg Pr Hg Pr Hg Pr Hg Pr Hg Pr Hg Pr Hg Pr Hg Pr Hg Pr Hg Pr Te Te Te Nb Nb Nb Te Te Te Te Te Te Nb Nb Nb Te Te Te Te Te Te Nb Nb Nb Te Te Te Te Te Te Nb Nb Nb Te Te Te Te Te Te Nb Nb Nb Te Te Te Te Te Te Nb Nb Nb Te Te Te", "substrate_atoms": 48, "positions_from_the_learned_potential_A": [[-0.01, 3.11, 6.51], [2.7, 1.55, 7.39], [5.4, 9.36, 8.46], [-0.01, 3.12, 9.71], [2.7, 1.56, 10.77], [-0.0, 0.0, 11.96], [0.0, 3.12, 13.06], [2.73, 1.6, 14.21], [0.03, 0.03, 15.34], [0.19, 3.04, 16.59], [2.71, 1.55, 17.99], [5.0, 9.11, 18.73], [-2.71, 7.8, 6.51], [-0.01, 6.24, 7.39], [8.11, 4.68, 8.46], [-2.71, 7.8, 9.71], [-0.0, 6.25, 10.77], [-2.7, 4.68, 11.96], [-2.7, 7.81, 13.06], [-0.07, 6.18, 14.16], [8.11, 4.69, 15.46], [-2.67, 8.02, 16.52], [0.02, 6.26, 17.37], [-2.62, 4.78, 18.66], [5.4, 3.11, 6.51], [8.11, 1.55, 7.39], [-0.01, 9.36, 8.46], [5.4, 3.12, 9.71], [8.11, 1.56, 10.77], [5.41, 0.0, 11.96], [5.41, 3.12, 13.06], [8.12, 1.67, 14.2], [0.01, 9.37, 15.42], [5.21, 2.99, 16.61], [8.07, 1.65, 17.42], [0.52, 9.02, 19.1], [2.7, 7.8, 6.51], [5.4, 6.24, 7.39], [2.7, 4.68, 8.46], [2.7, 7.8, 9.71], [5.41, 6.25, 10.77], [2.7, 4.68, 11.96], [2.7, 7.81, 13.06], [5.48, 6.2, 14.17], [2.71, 4.7, 15.54], [2.71, 7.84, 16.24], [5.45, 6.17, 17.37], [2.67, 5.32, 19.09], [-4.27, 7.94, 31.89], [-0.76, 7.89, 31.85], [6.52, 1.68, 31.43], [6.9, 6.07, 29.94], [-2.5, 8.97, 29.88], [0.73, 8.75, 29.82], [8.31, 0.64, 28.38], [-2.41, 6.94, 27.92], [4.68, 0.61, 27.87], [6.69, 1.72, 25.02], [-4.35, 7.88, 24.95], [-0.57, 7.88, 24.5], [1.62, 9.17, 23.09], [4.75, 8.99, 22.94], [-2.77, 8.63, 22.99], [4.72, 0.68, 21.73], [8.39, 0.72, 20.95], [-2.43, 7.05, 20.78], [-0.67, 1.7, 31.89], [2.84, 1.64, 31.85], [4.72, 4.8, 31.43], [5.1, 9.19, 29.94], [1.11, 2.72, 29.88], [4.33, 2.5, 29.82], [6.51, 3.76, 28.38], [1.2, 0.69, 27.92], [2.87, 3.74, 27.87], [4.85, 4.93, 25.04], [-0.75, 1.66, 24.95], [2.92, 1.69, 24.52], [5.19, 3.01, 23.18], [8.4, 2.78, 22.91], [0.67, 2.66, 22.97], [2.95, 3.73, 21.71], [6.48, 3.74, 20.99], [1.25, 0.72, 21.15], [-2.47, 4.82, 31.89], [1.04, 4.76, 31.85], [2.92, 7.93, 31.43], [8.71, 2.94, 29.94], [-0.7, 5.84, 29.88], [2.53, 5.62, 29.82], [4.7, 6.88, 28.38], [-0.61, 3.81, 27.92], [1.07, 6.86, 27.87], [3.06, 8.0, 25.06], [-2.49, 4.8, 24.87], [1.14, 4.92, 24.5], [3.36, 6.16, 23.09], [6.61, 5.88, 22.92], [-1.06, 5.62, 22.77], [1.14, 6.9, 21.46], [4.82, 6.89, 20.96], [-0.52, 3.74, 20.75]], "relaxed_positions_A": [[-0.01, 3.11, 6.51], [2.7, 1.55, 7.39], [5.4, 9.36, 8.46], [-0.01, 3.12, 9.71], [2.7, 1.56, 10.77], [0.0, 0.0, 11.96], [0.0, 3.12, 13.06], [2.73, 1.57, 14.04], [0.06, 0.01, 15.21], [0.19, 3.06, 16.38], [2.73, 1.51, 17.62], [4.91, 9.1, 18.48], [-2.71, 7.8, 6.51], [-0.01, 6.24, 7.39], [8.11, 4.68, 8.46], [-2.71, 7.8, 9.71], [-0.0, 6.25, 10.77], [-2.7, 4.68, 11.96], [-2.7, 7.81, 13.06], [-0.06, 6.2, 14.05], [8.15, 4.65, 15.28], [-2.66, 7.95, 16.36], [-0.01, 6.25, 17.22], [-2.61, 4.71, 18.43], [5.4, 3.11, 6.51], [8.11, 1.55, 7.39], [-0.01, 9.36, 8.46], [5.4, 3.12, 9.71], [8.11, 1.56, 10.77], [5.41, 0.0, 11.96], [5.41, 3.12, 13.06], [8.12, 1.62, 14.09], [0.02, 9.36, 15.33], [5.24, 3.03, 16.46], [8.06, 1.69, 17.25], [0.6, 9.02, 18.86], [2.7, 7.8, 6.51], [5.4, 6.24, 7.39], [2.7, 4.68, 8.46], [2.7, 7.8, 9.71], [5.41, 6.25, 10.77], [2.7, 4.68, 11.96], [2.7, 7.81, 13.06], [5.49, 6.2, 14.1], [2.73, 4.68, 15.32], [2.71, 7.8, 16.12], [5.49, 6.15, 17.26], [2.7, 5.43, 18.87], [-4.44, 7.86, 31.81], [-0.93, 7.81, 31.77], [6.36, 1.6, 31.34], [6.74, 5.99, 29.85], [-2.66, 8.89, 29.8], [0.56, 8.67, 29.74], [8.15, 0.56, 28.29], [-2.57, 6.86, 27.83], [4.51, 0.53, 27.79], [6.66, 1.73, 24.92], [-4.36, 7.91, 24.83], [-0.61, 7.92, 24.33], [1.57, 9.21, 22.95], [4.74, 8.97, 22.82], [-2.85, 8.73, 22.81], [4.69, 0.7, 21.47], [8.41, 0.71, 20.82], [-2.49, 6.98, 20.73], [-0.83, 1.62, 31.81], [2.68, 1.56, 31.77], [4.56, 4.72, 31.34], [4.94, 9.11, 29.85], [0.94, 2.64, 29.8], [4.17, 2.42, 29.74], [6.34, 3.68, 28.29], [1.03, 0.61, 27.83], [2.71, 3.66, 27.79], [4.81, 4.92, 24.92], [-0.75, 1.65, 24.82], [2.96, 1.71, 24.39], [5.18, 2.99, 23.03], [8.42, 2.75, 22.81], [0.72, 2.56, 22.81], [2.95, 3.74, 21.46], [6.55, 3.79, 20.91], [1.2, 0.7, 20.87], [-2.63, 4.74, 31.81], [0.88, 4.68, 31.77], [2.75, 7.85, 31.34], [8.54, 2.86, 29.85], [-0.86, 5.76, 29.8], [2.37, 5.54, 29.74], [4.54, 6.8, 28.29], [-0.77, 3.73, 27.83], [0.91, 6.78, 27.79], [3.02, 8.0, 24.9], [-2.54, 4.79, 24.75], [1.15, 4.88, 24.33], [3.35, 6.13, 22.94], [6.56, 5.93, 22.81], [-1.09, 5.64, 22.69], [1.12, 6.91, 21.3], [4.82, 6.93, 20.81], [-0.61, 3.75, 20.73]], "largest_force_eV_per_A": 0.064}, "run_times": ["structure search with the learned potential PET-MAD and D3 (102 atoms): 117 s on 16 vCPUs (Intel Xeon).", "r²SCAN+rVV10 relaxation of a slab in our DFT code, 5 runs (48 to 102 atoms): 36 to 525 s each on 16 vCPUs (AMD EPYC, Intel Xeon).", "r²SCAN+rVV10 single point of a slab in our DFT code, 5 runs (48 to 102 atoms): 45 to 430 s each on 16 vCPUs (Intel Xeon)."]}